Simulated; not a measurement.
{"formula": "Nb2Ga", "space_group": "P4_2/mnm", "property": "optical response and colour of a metal", "method": {"name": "r²SCAN", "program": "dft", "known_error": "In our tests on 21 metals, its reflectance near 633 nm missed the measured one by 4 percentage points in the median, but by 19 to 28 in copper, TiN and AuAl₂, and in an earlier test by 38 in VN."}, "notes": ["The spectrum is that of independent particles, without local fields or spin–orbit coupling. The free electrons' damping isn't calculated, but taken as 0.1 eV. The transitions between bands are smeared by 0.1 eV, and their lifetimes, which would smooth peaks and dips, are left out.", "A reflectance is a flat surface's at normal incidence, and the colour is that of its mirror reflection in daylight. They and ε are means over polarisations. The film is free-standing and has that mean ε, and the sunlight is AM1.5G. The sphere is far smaller than the wavelength, and a value for a range is a mean over photon energy.", "The lowest plasmon is taken as the first energy at which ε₁ rises through zero with an ε₂ under 2, or under 5 if that zero is sharp. The strongest peak of energy loss can lie far higher. Over 8 eV ε₁ often grazes zero, so the plasmon can be many eV wide, and another zero could have counted. Its energy hasn't been tested against measurement."], "values": {"unscreened_plasma_energy_of_free_electrons_eV": 2.28, "polarisation_of_plasmon_and_onset": "none, as they are those of the mean ε", "lowest_plasmon_eV": 19.42, "interband_onset_eV": null, "reflectance_percent": {"450 nm": 54, "550 nm": 57, "633 nm": 62, "650 nm": 62}, "permittivity_at_633_nm": {"ε1": -5.3, "ε2": 26}, "interband_ε2": {"0.5 eV": 112, "0.75 eV": 89, "1 eV": 60, "1.25 eV": 42, "1.5 eV": 36, "2 eV": 25, "3 eV": 19, "5 eV": 12}, "plasmonic_quality_−ε1/ε2_at_633_nm": 0.2, "colour_CIELAB": {"L*": 80, "a*": 2, "b*": 3, "C*": 4}, "sunlight_absorbed_by_an_opaque_piece_percent": 37, "daylight_through_a_10_nm_film_percent": 19, "width_of_hyperbolic_range_eV": 0.0, "absorption_of_a_small_sphere_in_water_um2_per_um3": {"400 to 700 nm": 12, "700 to 1350 nm": 3.7}, "mean_interband_ε2_from_800_to_2500_nm": 65}, "structure": {"cell": {"a": 9.896, "c": 5.147}, "sites": [["Nb", "4f", 0.3966, 0.3966, 0], ["Nb", "8i", 0.1285, 0.4643, 0], ["Nb", "8j", 0.1813, 0.1813, 0.252], ["Ga", "2a", 0, 0, 0], ["Ga", "8i", 0.0676, 0.7373, 0]], "relaxed_in": "r²SCAN", "starting_structure": "a calculated one from the Alexandria database"}, "ground_state": {"method": "r²SCAN", "program": "dft", "energy_above_hull_meV_per_atom": 13, "magnetic_order": "none"}, "notes_on_the_results": {"notes": ["The free electrons' plasma energy is 2.28 eV (2.2 across c and 2.3 along c). The mean ε₁ first rises through zero at 3.69 eV, but with an ε₂ of 14 that is too damped to count as a plasmon. The lowest zero that is sharp, or has little loss, is the plasmon at 19.42 eV.", "The mean ε₂ of the transitions between bands is already over 1 at 0.3 eV, the lowest energy that is looked at, so no onset is given. A clear window, in which it stays under 1 just above the plasmon, is looked for only where the plasmon lies under 5 eV.", "The absorption of a small sphere of it in water has no strong, clear peak between 0.5 and 5 eV, but rises to 43 μm² per μm³ by 5 eV. The sphere's plasmon needs ε₁ near −3.5 and a small ε₂.", "From 3.57 eV to 4.27 eV, ε₁ is negative for one polarisation and positive for another, and that is the widest of several such stretches. But to count as hyperbolic it has to be larger in size than ε₂ in both, and no such range is 0.05 eV wide. Within that stretch it comes nearest at 4.11 eV, where ε is −0.92 + 14i across c and 1.1 + 15i along c."]}, "run_times": {"this_property": ["r²SCAN single point with independent-particle optics (30 atoms, 160 k-points, 80-point k-mesh for the optics, 446 bands, k·p interpolation between the k-points): 5.1 min on 16 vCPUs (Intel Xeon)."]}}